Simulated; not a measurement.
{"title": "Diffusion of C through ZrB₂, as an interstitial", "series": ["C in conducting borides, oxides and phosphides, between the sites", "Light impurities in ZrB₂, between the sites"], "method": "Plane-wave PAW DFT in VASP 6.6.1, in a neutral periodic cell of the ideal crystal, of fixed size, with no spin–orbit coupling. The supercells have no spin, though PBEsol tested the guest's main structures for a moment. The learned potentials PET-OMat-S 1.0 and PET-MAD-S 1.6 proposed structures and shaped the optimiser's steps, and give none of the values. r²SCAN relaxed them with quicker settings: a coarse 2×2×2 k-mesh, a smearing of 0.2 eV, a cutoff of 400 eV, and softer PAW datasets, some with fewer semicore shells. Those also gave the guest's force constants, by central differences with the host held still. Its final energies are single points at 500 eV, with the recommended or harder datasets, on a 5×5×4 mesh in the coarse mesh's density (Harris's energy), extrapolated from a smearing of 0.1 eV to none. For those each structure was given any symmetry that it had within 0.1 Å, and stretched to those datasets' lattice, which was relaxed at 800 eV. r²SCAN+rVV10, PBEsol and RPBE gave single points at those structures on the coarse mesh, stretched to each one's own lattice (for r²SCAN+rVV10 only to first order, by the pressure), and take r²SCAN's correction for the mesh and its force constants. Each relaxed its own gases and elements.", "search": "Between them the potentials found 10 forms and tried 81 paths. r²SCAN's runs on those that could matter numbered 12 for single points, 1 for relaxations and 4 for searches for saddles. Each new saddle that converged was followed down to its ends. Twenty random cases were searched again, harder and from another seed but with the same potentials. They gave no path that was over 0.02 eV (1%) lower. The guest may push out a host atom that stays near, but the crystal has no other defect. In a real film, grain boundaries are often much faster than the lattice.", "definitions": "A migration barrier is the highest saddle of the lowest path found on which the guest can travel without end in those directions, over its lowest form. Directions are on the conventional cell's three axes. The diffusivity is a lone interstitial's, from harmonic transition-state theory for each hop found, summed over the crystal's network of them. It counts only the guest's own vibrations, and leaves out the host's, tunnelling, recrossing, expansion, melting and changes of phase. The theory fails where a barrier is under a few kT, and an error of 0.1 eV is 0.75 decades at 400 °C. The activation energy and D₀ are those of the tangent to ln D against 1/kT. The permeability is the interstitials' steady flux times a film's thickness, with 1 bar of each named gas on one side and no guest on the other. It assumes a dilute solution, surfaces in equilibrium with the gases, and that no compound of the guest forms, so under a reactive gas it's only a coefficient, to be scaled down to the guest's real activity. A relaxation volume is the defect's swelling of the crystal at a fixed shape: the rise in the cell's pressure times its volume, over the bulk modulus for an even scaling of the perfect crystal. A free crystal's can differ much where the crystal is anisotropic or its atoms shift under pressure, and a small one even in sign. The strain energy is roughly what the even swelling would release, and hasn't been taken off.", "known_errors": "The main method was set against measurements of B, C, N or O in compounds: 1 of its activation energies was off by 8% (0.17 eV too high). That had too few cases for a verdict. Any other quantity here is unchecked. In tests, a still finer mesh moved barriers by up to 0.04 eV (3%) in eight cases, harder datasets at 600 eV by up to 0.01 eV (1%) in six, and a self-consistent density by as much in five. The fine mesh's own correction can be 0.2 eV (about 10%), so the path that the coarse one chose may not be quite the lowest. The cell's size wasn't tested. Relaxation volumes come from the coarse mesh, and were up to 12% off for five interstitials, and probably about 20% for copper's vacancy, though one doubtful test gave 50%. A hop that seemed to lie well under the highest had only one single point, which can miss its top.", "host": {"name": "ZrB₂", "structure": "AlB₂ type", "space_group": "P6/mmm (191)", "r²SCAN lattice constants, Å": [3.168, 3.168, 3.551], "r²SCAN bulk modulus, under a uniform stretch with no relaxation, GPa": 243, "supercell": "192 sites, about 13 Å or more from their images", "formation energy, eV per atom": {"r²SCAN": -1.07, "r²SCAN+rVV10": -1.09, "PBEsol": -1.08, "RPBE": -0.99}, "r²SCAN mean Bader charges, e": {"Zr": 1.62, "B": -0.81}}, "traps": "In r²SCAN, the B vacancy binds this guest by 5.90 eV. In r²SCAN, the Zr vacancy binds this guest by 1.04 eV. That vacancy isn't a plain one: with the guest a host atom leaves its site. With vacancies in equilibrium, r²SCAN has at most about 10^-21 of the guests as interstitials at 400 °C. So a measured diffusivity would be that much lower, unless the guest moves faster with vacancies, which wasn't calculated. Such traps lower the effective diffusivity, but not the steady permeation by interstitials.", "values": {"migration barrier within the (0 0 1) plane, eV": {"static": {"r²SCAN": 1.3, "r²SCAN+rVV10": 1.29, "PBEsol": 1.19, "RPBE": 1.19}, "with zero-point energies": {"r²SCAN": 1.24, "r²SCAN+rVV10": 1.24, "PBEsol": 1.13, "RPBE": 1.14}}, "migration barrier in all three dimensions, eV": {"static": {"r²SCAN": 2.53, "r²SCAN+rVV10": 2.5, "PBEsol": 2.26, "RPBE": 2.35}, "with zero-point energies": {"r²SCAN": 2.47, "r²SCAN+rVV10": 2.44, "PBEsol": 2.21, "RPBE": 2.29}}, "agreement": "r²SCAN, r²SCAN+rVV10, PBEsol and RPBE put the lowest static barrier from 1.19 to 1.30 eV, a spread of 8% of r²SCAN's value.", "diffusivity in the fastest direction": {"direction, in r²SCAN at 400 °C": "within the (0 0 1) plane", "log₁₀ D, with D in m²/s": {"100 °C": {"r²SCAN": -23.6, "r²SCAN+rVV10": -23.5, "PBEsol": -22.1, "RPBE": -22.3}, "400 °C": {"r²SCAN": -15.8, "r²SCAN+rVV10": -15.7, "PBEsol": -15.0, "RPBE": -15.1}, "800 °C": {"r²SCAN": -12.1, "r²SCAN+rVV10": -12.1, "PBEsol": -11.6, "RPBE": -11.7}}, "activation energy at 400 °C, eV": {"r²SCAN": 1.31, "r²SCAN+rVV10": 1.3, "PBEsol": 1.2, "RPBE": 1.21}, "log₁₀ D₀ at 400 °C, with D₀ in m²/s": {"r²SCAN": -6.0, "r²SCAN+rVV10": -6.0, "PBEsol": -6.0, "RPBE": -6.0}}, "diffusivity in the slowest direction": {"direction, in r²SCAN at 400 °C": "along [0 0 1]", "log₁₀ D, with D in m²/s": {"100 °C": {"r²SCAN": -39.5, "r²SCAN+rVV10": -39.1, "PBEsol": -35.9, "RPBE": -37.1}, "400 °C": {"r²SCAN": -24.5, "r²SCAN+rVV10": -24.2, "PBEsol": -22.5, "RPBE": -23.1}, "800 °C": {"r²SCAN": -17.5, "r²SCAN+rVV10": -17.3, "PBEsol": -16.2, "RPBE": -16.6}}, "activation energy at 400 °C, eV": {"r²SCAN": 2.5, "r²SCAN+rVV10": 2.47, "PBEsol": 2.24, "RPBE": 2.32}, "log₁₀ D₀ at 400 °C, with D₀ in m²/s": {"r²SCAN": -5.7, "r²SCAN+rVV10": -5.7, "PBEsol": -5.7, "RPBE": -5.7}}, "log₁₀ of the permeability in the fastest direction, in atoms m⁻¹ s⁻¹": {"under CH₄ and H₂": {"100 °C": {"r²SCAN": -63.4, "r²SCAN+rVV10": -62.4, "PBEsol": -62.5, "RPBE": -61.8}, "400 °C": {"r²SCAN": -22.7, "r²SCAN+rVV10": -22.1, "PBEsol": -22.2, "RPBE": -21.8}, "800 °C": {"r²SCAN": -3.5, "r²SCAN+rVV10": -3.1, "PBEsol": -3.2, "RPBE": -3.0}}}}, "the lowest form, in r²SCAN": {"form": "The guest lies 0.91 Å from the nearest site, which is one of B.", "guest's nearest atoms' distances, Å": {"B": [1.39, 1.39]}, "guest's Bader charge, e": -2.5, "guest's Bader volume, Å³": 10.9, "quanta of the guest's vibrations, meV": [59, 64, 177], "relaxation volume, Å³": 11.8, "strain energy of the fixed cell, eV": 0.05, "atoms around the guest (x y z from it, Å)": "B 1.20 -0.70 0.00; B -1.20 0.70 0.00; Zr -0.78 -1.35 -1.72; Zr 0.78 1.35 -1.72; Zr -0.78 -1.35 1.72; Zr 0.78 1.35 1.72; B -2.55 -0.41 0.00; B 2.55 0.41 0.00; B -0.92 2.41 0.00; B 0.92 -2.41 0.00; B -0.77 -3.20 0.00; B -2.38 -2.26 0.00; B 2.38 2.26 0.00; B 0.77 3.20 0.00; Zr -2.46 1.42 -1.82; Zr 2.46 -1.42 -1.82; Zr -2.46 1.42 1.82; Zr 2.46 -1.42 1.82"}, "the highest saddle for travel within the (0 0 1) plane, in r²SCAN": {"on a hop in which": "the guest moves 0.85 Å and an atom of B moves 0.68 Å", "form": "The guest is on a site of B, 0.65 Å from its centre. Site with no atom of its own within 0.7 Å: B (0.7 Å from the guest). An atom of B (1.4 Å from the guest) lies off the sites, or shares one.", "guest's nearest atoms' distances, Å": {"B": [1.38, 1.55]}, "guest's Bader charge, e": -2.49, "guest's Bader volume, Å³": 11.2, "quanta of the guest's vibrations across the path, meV": [49, 139], "relaxation volume, Å³": 11.3, "strain energy of the fixed cell, eV": 0.05, "atoms around the guest (x y z from it, Å)": "B -0.41 1.31 0.00; B 1.46 -0.52 0.00; B -1.77 -0.39 0.00; Zr -0.22 -1.30 -1.83; Zr -0.22 -1.30 1.83; B 1.41 -2.25 0.00; Zr 1.32 1.51 -1.75; Zr 1.32 1.51 1.75; B -0.28 2.81 0.00; B -1.82 -2.19 0.00; B 2.93 0.58 0.00; Zr -1.87 1.57 -1.82; Zr -1.87 1.57 1.82; B -0.23 -3.09 0.00; B -3.39 0.63 0.00"}, "the highest saddle for travel in all three dimensions, in r²SCAN": {"on a hop in which": "the guest moves 1.99 Å", "form": "The guest lies 1.56 Å from the nearest site, which is one of B.", "guest's nearest atoms' distances, Å": {"B": [1.58, 1.92], "Zr": [1.97, 1.97]}, "guest's Bader charge, e": -1.75, "guest's Bader volume, Å³": 9.4, "quanta of the guest's vibrations across the path, meV": [77, 115], "relaxation volume, Å³": 10.4, "strain energy of the fixed cell, eV": 0.04, "atoms around the guest (x y z from it, Å)": "B 0.00 -0.39 1.53; B 0.00 -0.28 -1.90; Zr -1.85 0.64 -0.29; Zr 1.85 0.64 -0.29; B 0.00 1.49 1.50; Zr 0.00 -2.18 -0.22; B 0.00 1.56 -2.10; B -1.66 -1.29 1.61; B 1.66 -1.29 1.61; B -1.62 -1.24 -2.05; B 1.62 -1.24 -2.05; B 1.59 2.41 1.51; B -1.59 2.41 1.51; Zr 0.00 3.34 -0.27"}, "path": {"about": "These hops can be repeated without end, with any steps between forms that differ by under 0.35 Å, which are taken to have no barrier and aren't listed. Energies here are r²SCAN's with the quicker settings, which can be 0.1 eV or more off, over form A, which is the lowest. A form with no energy wasn't fully relaxed in DFT, and its shape may be a learned potential's.", "forms": {"A": {"energy, eV": 0.0, "form": "The guest lies 0.91 Å from the nearest site, which is one of B.", "guest's nearest atoms' distances, Å": {"B": [1.39, 1.39]}}, "B": {"energy, eV": null, "form": "The guest is on a site of B, 0.64 Å from its centre. Site with no atom of its own within 0.7 Å: B (0.6 Å from the guest). An atom of B (1.4 Å from the guest) lies off the sites, or shares one.", "guest's nearest atoms' distances, Å": {"B": [1.39, 1.63, 1.67]}}}, "hops": [{"from": "A", "to": "B", "in which": "the guest moves 0.85 Å and an atom of B moves 0.68 Å", "top, eV": 1.35}, {"from": "B", "to": "A", "in which": "the guest moves 0.85 Å and an atom of B moves 0.68 Å", "top, eV": 1.35}]}, "run_times": ["a perfect crystal, relaxed in r²SCAN in VASP, 5 runs (2 to 12 atoms): 45 to 417 s each on 32 vCPUs (AMD EPYC, Intel Xeon).", "a perfect crystal, relaxed in PBEsol in VASP, 4 runs (2 to 12 atoms): 49 to 209 s each on 32 vCPUs (AMD EPYC, Intel Xeon).", "a perfect crystal, relaxed in RPBE in VASP, 4 runs (2 to 12 atoms): 35 to 324 s each on 32 vCPUs (AMD EPYC, Intel Xeon).", "a perfect crystal, relaxed in r²SCAN+rVV10 in VASP, 4 runs (2 to 12 atoms): 68 to 400 s each on 32 vCPUs (AMD EPYC, Intel Xeon).", "a reference gas, relaxed in r²SCAN in VASP, with its vibrations, 2 runs (2 to 5 atoms): 197 to 443 s each on 16 vCPUs (AMD EPYC).", "a reference gas, relaxed in PBEsol in VASP, with its vibrations, 2 runs (2 to 5 atoms): 195 to 223 s each on 16 vCPUs (AMD EPYC).", "a reference gas, relaxed in RPBE in VASP, with its vibrations, 2 runs (2 to 5 atoms): 90 to 269 s each on 16 vCPUs (AMD EPYC, Intel Xeon).", "a reference gas, relaxed in r²SCAN+rVV10 in VASP, with its vibrations, 2 runs (2 to 5 atoms): 550 to 2,214 s each on 16 vCPUs (AMD EPYC).", "single points in r²SCAN and r²SCAN+rVV10 in VASP, with Bader charges by critic2, and r²SCAN's levels on the fine mesh, 5 runs (192 to 193 atoms): 3,066 to 15,037 s each on 32 vCPUs (AMD EPYC).", "a PBEsol single point in VASP, on the coarse mesh, 5 runs (192 to 193 atoms): 1,069 to 1,486 s each on 16 vCPUs (AMD EPYC, Intel Xeon).", "a RPBE single point in VASP, on the coarse mesh, 5 runs (192 to 193 atoms): 1,360 to 1,627 s each on 16 vCPUs (AMD EPYC, Intel Xeon).", "a search for forms and paths with the learned potential PET-OMat-S 1.0, which only proposes structures (193 atoms): 1,400 s on 8 vCPUs (AMD EPYC).", "a search for forms and paths with the learned potential PET-MAD-S 1.6, which only proposes structures (193 atoms): 3,983 s on 8 vCPUs (Intel Xeon).", "the choice of the next runs, with any further paths from the learned potential PET-OMat-S 1.0, 5 runs: 2 to 4 s each on 4 vCPUs (AMD EPYC, Intel Xeon).", "a r²SCAN single point in VASP, to screen a proposed structure, 12 runs (193 atoms): 737 to 2,254 s each on 16 vCPUs (AMD EPYC, Intel Xeon).", "a r²SCAN relaxation in VASP, with the guest's force constants (193 atoms): 4,028 s on 32 vCPUs (AMD EPYC).", "a r²SCAN search for a saddle in VASP, with the guest's force constants and a descent to its ends, 3 runs (193 atoms): 3,570 to 15,158 s each on 32 vCPUs (AMD EPYC, Intel Xeon).", "a r²SCAN search for a saddle in VASP, from an elastic band, with the guest's force constants and a descent to its ends (193 atoms): 21,284 s on 32 vCPUs (Intel Xeon).", "PBEsol single points in VASP, with and without spin, 2 runs (193 atoms): 3,207 to 3,291 s each on 16 vCPUs (AMD EPYC)."]}